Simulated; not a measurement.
{"subject": "Segregation of Ti in place of Al to the coincidence interface of Al3Sc(111) with N-terminated TiN(111)", "series": ["Guests in place of Al at the coincidence interface of Al3Sc(111) with N-terminated TiN(111), in which the guest changes", "Ti in place of Al at the interfaces of Al3Sc (L12), in which the other material or the faces that meet changes"], "method": "Plane-wave PAW r²SCAN, at a cutoff of 510 eV, with no spin–orbit coupling, zero-point energy or entropy. The periodic cell has 156 sites and one guest for every 0.87 nm² of the interface, 10.0 Å from its images. Its size is fixed, and its second interface, whose atoms are held, is 13.0 Å away across the Al3Sc. The learned potential PET-MAD proposed forms at the interface from 24 starts. r²SCAN relaxed 2 of those forms, mostly the likeliest to be lowest. The perfect crystal, in a cell of 108 sites, was searched likewise. Throughout, the perfect crystal included, the guest replaces one Al atom. It may prefer another sort of site, which isn't compared here. A guest beside a vacancy wasn't tried, and a large one may lie lower there. Nor was it tried on the sites of the TiN or inside that, where it may lie lower. Relaxations ran to 0.015 eV/Å, looser than the program's default, on 4 k-points with a Gaussian smearing of 0.25 eV. Each energy is a single point on 27 k-points, at a smearing of 0.15 eV, with a search for lower electronic states, extrapolated to no smearing. In those the program solves a few k-points and interpolates to the rest, which isn't its default, and the search's trials take a coarser mesh. The other cells' meshes are about as dense. The other methods are such single points on r²SCAN's lowest structures, scaled to their own volume of Al3Sc: PBEsol (480 eV, lengths × 0.9961) and RPBE (480 eV, lengths × 1.0128). Neighbours are an element's atoms up to 1.25 times as far as its nearest. A Bader charge is left out where the program warned that the basins are ill-defined. A segregation energy is a form's energy less that of the guest's lowest form in the perfect crystal, so a negative one means that the interface binds it. Whether the guest would dissolve or precipitate isn't tested.", "known_errors": "In our tests on 6 cases at interfaces, twice the area moved the lowest segregation energy by 0.04 eV on average (8% of the mean size, and at most 0.11 eV), and the change in the work of separation by 0.07 eV on average (8% of the mean size, and at most 0.18 eV). Harder searches on other potentials found a form over 0.05 eV lower, in the bulk or at the interface, in none of 20 random cases, and on the faces in 4 of 20. None of those tests had a compound wire or SiO2. ", "lab_check": "Too few measurements could be compared to pass or fail our segregation energies at interfaces. Against the only one, a loosely measured enthalpy at Al's interface with Al₂O₃, r²SCAN bound the guest too weakly, by 57% of the measured size.", "clean_interface": {"method": "r²SCAN", "surface_cells_of_wire_and_partner": [1, 4], "angle_between_their_shortest_lattice_vectors_deg": 0.0, "wire_strain_percent": 0, "partner_principal_strains_percent": [-3.4, -3.4], "wire_thickness_A": 13.0, "partner_thickness_A": 8.8, "wire_atoms_in_a_full_layer": 12, "wire_atoms_added_at_the_interface": 0, "wires_outer_layers": [{"atoms": 12, "spacing_from_the_partners_first_layer_A": 1.15}], "pairs_across_the_interface": {"Al-N": {"shortest_A": 1.98, "within_2.3_A": {"pairs_per_nm2": 31.1, "mean_A": 1.98}}, "Al-Ti": {"shortest_A": 2.95, "within_3.37_A": {"pairs_per_nm2": 31.1, "mean_A": 2.96}}, "Sc-N": {"shortest_A": 2.16, "within_2.89_A": {"pairs_per_nm2": 10.4, "mean_A": 2.16}}, "Sc-Ti": {"shortest_A": 3.1, "within_3.96_A": {"pairs_per_nm2": 10.4, "mean_A": 3.1}}}, "work_of_separation_J_m2": 4.72, "work_of_parting_one_layer_within_the_wire_J_m2": 2.67, "found_by": "learned potentials' searches over translations and the number of the wire's formula units, with the lowest forms relaxed in r²SCAN. The orientation and termination were chosen, and the interface was kept sharp."}, "in_the_perfect_crystal": [{"form": "in place of Al", "r²SCAN": {"site_without_the_guest": {"neighbours": "4 Sc at a mean 2.89 Å and 8 Al at a mean 2.89 Å", "Voronoi_volume_A3": 17.1}, "guest_to_neighbours_A": {"Al": [2.86, 2.86, 2.86, 2.86, 2.86, 2.86, 2.86, 2.86], "Sc": [2.93, 2.93, 2.93, 2.93]}, "guest_Voronoi_volume_A3": 16.9, "largest_move_of_the_host_A": 0.05, "guest_Bader_charge_e": 0.7, "guest_Hirshfeld_moment_muB": 1.27}, "PBEsol": {"guest_Hirshfeld_moment_muB": 0.66}, "RPBE": {"guest_Hirshfeld_moment_muB": 1.03}}], "at_the_interface": [{"form": "in place of Al, 0.5 Å from the plane (the tightest site)", "such_places_per_nm2": 10.37, "r²SCAN": {"site_without_the_guest": {"neighbours": "3 N at a mean 1.98 Å", "Voronoi_volume_A3": 12.6}, "guest_to_neighbours_A": {"N": [2.01, 2.01, 2.04]}, "guest_Voronoi_volume_A3": 12.9, "largest_move_of_the_host_A": 0.1, "guest_Hirshfeld_moment_muB": 0.0, "segregation_energy_eV": -1.58}, "PBEsol": {"guest_Hirshfeld_moment_muB": 0.0}, "RPBE": {"guest_Hirshfeld_moment_muB": 0.0}}, {"form": "in place of Al, 3.0 Å from the plane (the roomiest site)", "such_places_per_nm2": 10.37, "r²SCAN": {"site_without_the_guest": {"neighbours": "4 Sc at a mean 2.87 Å, 8 Al at a mean 2.92 Å and 3 N at a mean 3.93 Å", "Voronoi_volume_A3": 17.3}, "guest_to_neighbours_A": {"Al": [2.81, 2.81, 2.88, 2.89, 2.91, 2.91, 2.92, 2.92], "Sc": [2.85, 2.93, 2.94, 2.94], "N": [3.82, 3.97, 3.98]}, "guest_Voronoi_volume_A3": 17.1, "largest_move_of_the_host_A": 0.07, "guest_Bader_charge_e": 0.64, "guest_Hirshfeld_moment_muB": 1.16, "segregation_energy_eV": 0.01}}], "lowest_form": {"segregation_energy_eV": {"r²SCAN": -1.58, "PBEsol": -1.81, "RPBE": -1.56}, "agreement": "The methods agree on the sign. In r²SCAN, PBEsol and RPBE the interface binds the guest. They span 0.25 eV, or 14% of the largest."}, "cohesion": {"method": "The cell is parted between its two materials by 13 Å of vacuum, with a dipole correction, and relaxed. The change in the work of separation is the guest's energy on the faces less that in its lowest form at the interface (Rice and Wang's measure), so a positive one strengthens it and a negative one embrittles it. This is ideal brittle parting, with no plasticity, and it matters only as far as the guest gathers there. r²SCAN relaxed 3 of the potential's forms on the faces. The two materials stay joined at the cell's second interface.", "lab_check": "This sort missed its lab check, of the sign of a guest's effect on adhesion. With the guest in the lowest form that counted on either face, r²SCAN (in some cases r²SCAN+rVV10) had the right sign in 12 of 13 cases where it lowers a measured adhesion, and in 6 of 11 where it raises one (3 of 11 before we found values on oxides' faces unsound, and stopped counting them). With the guest kept on the wire's face those were 9 of 13 and 9 of 11. Most of the measurements are loose, and a bare face can be far more reactive than a real one.", "doubts": ["Some of these results are doubtful; see the notes after them."], "with_the_guest_on_the_face_of_the_wire": {"form": "in place of Al, 2.4 Å beneath the outermost plane of the face of Al3Sc", "r²SCAN": {"site_without_the_guest": {"neighbours": "8 Al at a mean 2.92 Å and 4 Sc at a mean 2.89 Å", "Voronoi_volume_A3": 17.3}, "guest_to_neighbours_A": {"Al": [2.85, 2.85, 2.88, 2.88, 2.91, 2.91, 2.92, 2.92], "Sc": [2.87, 2.92, 2.92, 2.99]}, "guest_Voronoi_volume_A3": 17.3, "largest_move_of_the_host_A": 0.09, "guest_Bader_charge_e": 0.68, "guest_Hirshfeld_moment_muB": 1.23, "change_in_work_function_eV": -0.06, "segregation_energy_eV": 0.03}, "PBEsol": {"guest_Hirshfeld_moment_muB": 0.69}, "RPBE": {"guest_Hirshfeld_moment_muB": 0.96}, "change_in_work_of_separation_eV_per_guest": {"r²SCAN": 1.61, "PBEsol": 1.85, "RPBE": 1.66}}, "with_the_guest_on_the_face_of_the_other_material": {"form": "1.1 Å beyond the outermost plane of the face of TiN, with one Al site left empty on the other face", "r²SCAN": {"site_without_the_guest": {"neighbours": "6 Al at a mean 2.91 Å and 3 Sc at a mean 2.95 Å"}, "guest_to_neighbours_A": {"N": [1.83, 1.83, 1.83]}, "largest_move_of_the_host_A": 0.28, "guest_Bader_charge_e": 1.89, "guest_Hirshfeld_moment_muB": 0.0, "change_in_work_function_eV": -2.92}, "PBEsol": {"guest_Hirshfeld_moment_muB": 0.0}, "RPBE": {"guest_Hirshfeld_moment_muB": 0.0}}, "notes_on_the_results": {"doubts": ["The clean Al3Sc parts more easily within itself, so this isn't where the joint would break, and its own atoms may also gain by staying on the other face."]}}, "structure": {"about": "The lowest form at the interface, relaxed in r²SCAN, in Å, from the guest outwards. The interface is normal to z.", "cell": [[8.669, 5.005, 0.0], [-8.669, 5.005, 0.0], [2.89, -1.668, 21.847]], "atoms": "Ti 0.00 0.00 0.00; N 1.46 0.84 1.10; N 0.00 -1.68 1.10; N -1.53 0.88 1.03; Al 1.44 -2.44 -0.06; Al 2.84 -0.02 -0.06; Ti 1.41 -0.82 2.40; Ti -0.02 1.67 2.37; Ti -1.46 -0.82 2.37; Sc 1.43 2.54 -0.23; Sc -1.49 -2.51 -0.23; Al -1.45 2.56 -0.05; Al -2.95 -0.02 -0.05; Al -0.04 1.63 -2.46; Al -1.44 -0.79 -2.46; Sc 1.46 -0.84 -2.52; N 2.85 -1.64 1.09; N -0.05 3.38 1.11; N -2.96 -1.65 1.11; N -0.03 0.01 3.63; Ti 2.82 1.67 2.38; Ti -0.03 -3.29 2.38; Ti -2.89 1.67 2.38; Al -2.89 1.67 -2.50; Al 2.88 1.67 -2.50; Al -0.01 -3.34 -2.50; N 1.43 -4.16 0.95; N 4.32 0.84 0.95; N -4.36 0.80 1.10; N 2.87 0.01 3.63; N 1.42 2.52 3.62; N 1.42 -2.50 3.63; N -1.47 -2.49 3.62; N -1.47 2.51 3.64; N -2.91 0.01 3.64; Ti 4.31 -0.83 2.39; Ti 2.87 -3.32 2.39; Al -4.36 -2.44 -0.03; Sc -4.34 2.50 -0.22; Ti 1.42 4.18 2.40; Ti -2.91 -3.32 2.40; Ti -4.36 -0.82 2.43; Al 4.32 -0.81 -2.50; Al 1.42 4.18 -2.51; Sc -1.47 4.19 -2.49; Sc -4.36 -0.83 -2.49; Al 1.42 0.84 -4.87; Al -0.02 -1.65 -4.87; Ti 1.43 0.85 4.88; Ti -0.02 -1.66 4.88; Sc -1.47 0.85 -4.87; Ti -1.47 0.85 4.88; Al -5.75 -0.01 -0.03; Al 5.80 -0.02 -0.03; Ti 2.86 -1.65 4.88; Al 2.87 -1.66 -4.88; Al -0.03 3.34 -4.88; Ti -0.02 3.34 4.88; Al -2.91 -1.65 -4.88; Ti -2.91 -1.65 4.88; N -5.77 -1.63 1.11; N 5.79 -1.63 1.10; N 4.31 -2.49 3.61; N 4.30 2.50 3.62; N -0.02 -4.98 3.62; N -0.03 1.67 6.12; N -1.46 -0.81 6.12; N 1.42 -0.82 6.13; Al 5.75 1.68 -2.51; Al -5.80 1.66 -2.50; Sc 4.32 0.85 -4.86; Ti 4.32 0.85 4.88; Ti 1.42 -4.17 4.88; Al -2.90 3.35 -4.88; Al -4.36 0.84 -4.88; Ti -4.37 0.85 4.88; N 5.75 0.02 3.63; N -5.81 0.02 3.63; N 2.87 1.68 6.12; N -0.02 -3.33 6.12; N -2.91 1.68 6.12; Al -0.02 0.01 -7.23; N 7.20 0.80 1.11; Ti -0.02 0.01 7.35; N 4.31 -0.81 6.12; N 2.86 -3.33 6.12; N -4.35 -0.82 6.13; Ti 7.20 -0.83 2.43; Ti 5.74 -1.65 4.88; Ti -5.80 -1.65 4.88; Al -5.79 -1.66 -4.88; Al 1.42 -2.49 -7.23; Al 2.87 0.01 -7.23; Al -1.47 2.52 -7.23; Al -2.92 0.01 -7.23; Sc 1.42 2.51 -7.25; Sc -1.47 -2.49 -7.25; Ti 1.42 2.51 7.32; Ti -1.47 -2.49 7.32; Ti 2.86 0.01 7.35; Ti 1.42 -2.48 7.35; Ti -1.47 2.52 7.35; Ti -2.92 0.01 7.35; N 5.75 1.68 6.12; Al 8.60 -0.01 -0.04; Ti 7.20 0.84 4.88; Al 7.20 0.84 -4.88; Sc -7.25 0.84 -4.86; Al -0.03 5.01 -7.23; Al -4.36 -2.49 -7.23; N 1.42 0.88 8.65; N -0.05 -1.68 8.65; Sc -4.36 2.51 -7.25; Ti 4.31 -2.49 7.32; Ti -4.36 -2.48 7.35; N -1.47 0.84 8.79; Al 5.76 0.01 -7.23; Al -5.80 0.01 -7.23; N 0.01 3.33 8.65; N -2.88 -1.68 8.65; N 2.90 -1.68 8.65; Ti 5.76 0.01 7.35; Ti -5.80 0.01 7.35; N 7.20 -0.83 6.13; N -7.25 -0.82 6.12; N 2.83 3.33 8.65; N -1.47 -4.13 8.65; N -4.36 0.88 8.65; Al -0.01 1.69 -9.60; Al -1.47 -0.83 -9.60; Sc 1.42 -0.82 -9.62; N 4.31 0.84 8.79; N 1.42 -4.16 8.79; Al 0.02 1.70 9.78; Al -1.47 -0.88 9.78; Sc 1.42 -0.82 9.97; Al -0.03 -3.32 -9.60; Al 2.86 1.69 -9.60; Al -2.92 1.69 -9.60; Al 2.82 1.70 9.78; Al -0.07 -3.30 9.78; Al -2.96 1.70 9.78; N 5.72 -1.68 8.65; Al 4.31 -0.83 -9.60; Al 1.42 4.17 -9.60; Al -2.90 -3.32 -9.60; Sc -1.47 4.18 -9.62; Sc -4.36 -0.82 -9.62; Al 1.42 4.13 9.78; Al -2.87 -3.30 9.78; Al 4.31 -0.88 9.78; Al 2.91 -3.30 9.78; Sc -4.36 -0.82 9.97; Al -5.79 1.68 -9.60; Ti 8.64 0.01 7.35; Sc 7.20 -0.82 9.97"}, "run_times": ["relaxations with the learned potential PET-MAD, which propose the guest's sites, 3 runs (108 to 156 atoms): 79 to 94 s each on 16 vCPUs (AMD EPYC, Intel Xeon).", "r²SCAN relaxation, 13 runs (108 to 156 atoms): 79 to 596 s each on 8 vCPUs (AMD EPYC, Intel Xeon).", "r²SCAN single point, with a search for lower electronic states, in the DFT code, 2 runs (108 atoms): 355 to 574 s each on 8 vCPUs (AMD EPYC, Intel Xeon).", "r²SCAN single point, with a search for lower electronic states, in the DFT code, 8 runs (108 to 156 atoms): 208 to 2,439 s each on 16 vCPUs (AMD EPYC, Intel Xeon).", "PBEsol stresses of the perfect crystal, for its lattice, in the DFT code (4 atoms): 5 s on 16 vCPUs (AMD EPYC).", "PBEsol single point, with a search for lower electronic states, in the DFT code, 2 runs (108 to 156 atoms): 172 to 263 s each on 16 vCPUs (Intel Xeon).", "PBEsol single point, with a search for lower electronic states, in the DFT code (108 atoms): 137 s on 8 vCPUs (AMD EPYC).", "RPBE stresses of the perfect crystal, for its lattice, in the DFT code (4 atoms): 5 s on 16 vCPUs (AMD EPYC).", "RPBE single point, with a search for lower electronic states, in the DFT code, 2 runs (108 to 156 atoms): 206 to 288 s each on 16 vCPUs (AMD EPYC, AMD EPYC 9755).", "RPBE single point, with a search for lower electronic states, in the DFT code (108 atoms): 166 s on 8 vCPUs (AMD EPYC).", "PBEsol single point, with a search for lower electronic states, in the DFT code, 2 runs (156 atoms): 19 to 27 s each on one H200.", "RPBE single point, with a search for lower electronic states, in the DFT code, 2 runs (156 atoms): 25 to 43 s each on one H200.", "r²SCAN relaxation (156 atoms): 18 s on one H100.", "r²SCAN single point, with a search for lower electronic states, in the DFT code (156 atoms): 52 s on one H100.", "PBEsol single point, with a search for lower electronic states, in the DFT code, 2 runs (156 atoms): 25 to 31 s each on one H100.", "RPBE single point, with a search for lower electronic states, in the DFT code, 2 runs (156 atoms): 27 to 28 s each on one H100."]}